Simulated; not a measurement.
{"formula": "K3TlPa2Te6", "space_group": "C2/m", "property": "orbital make-up of the electronic states", "method": {"name": "r²SCAN+rVV10, with Löwdin's projections of the states", "program": "our DFT code", "known_error": "In our tests on 61 crystals, our DFT code and VASP agreed within 0.05 eV on a centre and 1 point on a share nine times in ten, but another choice of orbitals often changes a share by 10 to 60% of itself, and typically moves a centre by 0.1 eV, or by 0.3 for an early metal's d and 0.7 for a metal's p."}, "notes": ["Our DFT code projects the states on free atoms' orbitals, made orthogonal by Löwdin's method, and our own script averages over energy, so counts and shares are approximate.", "A shell's centre is the mean energy of the middle 80% of its filled states, over all its element's atoms, and its marks are the means around their 10% and 90% points. Its count includes its share of the bonds, so a formally empty shell has one too.", "In reality the 5f states of Pa are much changed by spin–orbit coupling and by correlation, which are left out, so their figures are only a rough guide.", "The shares of the highest filled and the lowest empty state are means over any states that are degenerate with them. Those within 0.3 eV can differ, since a flatter band nearby can outweigh that state.", "The rest of the states lies in shells that aren't named, such as most elements' outer s, or in no orbital, as between the atoms. Most metals' empty p shells aren't projected on, so their neighbours' counts and shares take in part of that weight.", "The d shell of Pa is wide enough to take in part of the neighbours' states, so its weight in the filled states can be too high.", "These states are calculated without spin–orbit coupling, which would split Te 5p and Tl 6p.", "The remaining notes are on the crystal's structure and ground state.", "Few compounds of Pa have been made, so a missing competing phase is likelier than usual.", "A partly filled 5f shell has several states in r²SCAN, and a calculation can end in one that is up to 0.1 eV per atom above the lowest, with another gap and another ranking of the magnetic orders.", "With moments on an open 5f shell, the gap in r²SCAN+rVV10 was typically one to two thirds of HSE06's in our tests, both without spin–orbit coupling, which may narrow them.", "With spin–orbit coupling a gap in r²SCAN+rVV10 is usually too narrow, so it needn't be nearer the real one than the gap without.", "r²SCAN+rVV10 can choose the wrong magnetic order, or give one to a crystal that really has none."], "caution": "The crystal's structure or ground state is in some doubt; see the notes after the results.", "structure": {"cell": {"a": 20.693, "b": 4.591, "c": 9.804, "beta": 104.02}, "sites": [["K", "2a", 0, 0, 0], ["K", "4i", 0.3462, 0, 0.6619], ["Tl", "2c", 0, 0, 0.5], ["Pa", "4i", 0.3344, 0, 0.1672], ["Te", "4i", 0.173, 0, 0.6245], ["Te", "4i", 0.1756, 0, 0.0618], ["Te", "4i", 0.4805, 0, 0.2409]], "relaxed_in": "r²SCAN+rVV10", "starting_structure": "a calculated one from the Alexandria database"}, "values": {"filled_shells": {"K 3p": {"electrons_per_atom": 6.0, "centre_eV": -14.41, "lower_mark_eV": -14.6, "upper_mark_eV": -13.9}, "Tl 6s": {"electrons_per_atom": 1.9, "centre_eV": -4.56, "lower_mark_eV": -5.7, "upper_mark_eV": -0.7}, "Tl 6p": {"electrons_per_atom": 1.2, "centre_eV": null, "lower_mark_eV": null, "upper_mark_eV": -1.5}, "Pa 6d": {"electrons_per_atom": 2.5, "centre_eV": null, "lower_mark_eV": null, "upper_mark_eV": -1.4}, "Pa 5f": {"electrons_per_atom": 1.8, "centre_eV": -0.67, "lower_mark_eV": -2.3, "upper_mark_eV": 0.0}, "Te 5s": {"electrons_per_atom": 1.7, "centre_eV": -10.66, "lower_mark_eV": -11.2, "upper_mark_eV": -9.6}, "Te 5p": {"electrons_per_atom": 4.6, "centre_eV": -2.21, "lower_mark_eV": -3.5, "upper_mark_eV": -1.2}}, "shares_within_0.3_eV_of_the_valence_band_top_percent": {"Pa 5f": 98, "Te 5p": 1}, "shares_within_0.3_eV_of_the_conduction_band_bottom_percent": {"Pa 5f": 81, "Pa 6d": 11, "Te 5p": 5, "Tl 6p": 1, "the rest": 3}, "shares_of_the_highest_filled_state_percent": {"Pa 5f": 98, "Te 5p": 1}, "shares_of_the_lowest_empty_state_percent": {"Pa 5f": 83, "Pa 6d": 11, "Te 5p": 2, "Tl 6p": 1, "the rest": 3}}, "ground_state": {"method": "r²SCAN+rVV10", "program": "our DFT code", "energy_above_hull_meV_per_atom": 30, "magnetic_order": "antiferromagnetic"}, "notes_on_the_results": {"notes": ["Part of Tl 6p lies far down, among the s bands, which pull its lower mark down to −10.4 eV, and can pull its centre too, which comes out at −3.47 eV, so neither is given as a value.", "Part of Pa 6d lies far down, among the s bands, which pull its lower mark down to −10.5 eV, and can pull its centre too, which comes out at −3.48 eV, so neither is given as a value.", "Energies are from the valence-band top, and states are counted down to −12 eV, or −17 for K 3p, Tl 6s, Tl 6p, Pa 6d, Te 5s and Te 5p. A shell may have gaps between its marks, so its centre is a mean and needn't be a level. Weight in a distant band can pull a mark far out, and the centre too.", "The highest energy at which K 3p holds most of the states is −13.90 eV, and the next band begins 2.35 eV above that.", "The remaining notes are on the crystal's structure and ground state.", "The ground state's moments on protactinium are the spins alone, without the orbital moments that spin–orbit coupling brings. The real moments on protactinium, and their order, may be quite different, or they may vanish.", "The ground state's band edges weren't searched for again with spin–orbit coupling, so its gap with that may be too wide."]}, "run_times": {"this_property": ["Our DFT code, r²SCAN+rVV10 single point with density of states, with its SCF unconverged (24 atoms, 36 k-points, 252-point k-mesh for the density of states, spin-polarised): 15 min on 16 vCPUs (Intel Xeon).", "Our DFT code, r²SCAN+rVV10 single point with density of states (24 atoms, 36 k-points, 252-point k-mesh for the density of states, spin-polarised): 22 min on 32 vCPUs (Intel Xeon).", "Together these used 15 vCPU-hours."]}}